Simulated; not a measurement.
{"formula": "Fe3Al", "space_group": "P6_3/mmc", "property": "magnetocrystalline anisotropy and orbital moments", "method": {"name": "r²SCAN with spin–orbit coupling, in the projected form, by second variation, summed by tetrahedra, without the spins' canting", "program": "dft", "known_error": "On 20 ferromagnetic metals in our tests, given their measured structures and orders, it had the measured easy direction for 16 and the anisotropy constant within a factor of two for 10, but another order can reverse its sign. r²SCAN has no unique form for spins that can tilt. On 60 random magnets with small cells, in the DFT code but with smearing, older PAW data and coarser k-meshes, the spin–orbit part in its multicollinear form, which we trust less, differed from the projected form's by a median of 21%, and had the other sign for 6."}, "notes": ["The anisotropy is for 0 K, and includes the dipolar energy. We haven't tested the orbital moments against measurements.", "The remaining notes are on the crystal's structure and ground state.", "r²SCAN puts the magnetic metals Cr, Fe and Co too low in energy beside many of their compounds, so one that has been made can seem unstable, most of all where that element is among its competing phases.", "r²SCAN can give a metal moments that are too large, or that the real one lacks, and can choose the wrong order."], "caution": "The crystal's structure or ground state is in some doubt; see the notes after the results.", "values": {"anisotropy_constant_MJ_per_m3": -0.79, "anisotropy_energy_meV_per_magnetic_atom": -0.08, "easy_plane_at_right_angles_to": "c", "direction_is_clear_of_the_k_point_error": true, "field_that_turns_it_out_of_the_plane_T": 1.1, "spin_magnetisation_T": 1.76, "orbital_moments_μB": {"spins along c": {"Fe": 0.052}, "spins along a": {"Fe": 0.055}}}, "measured": ["Measured on Fe3Al (D03, Fm-3m): magnetic anisotropy constant -0.008 MJ/m³ (300 K, ordered).", "Measured on Fe3Al (D03, Fm-3m): magnetic anisotropy constant -0.019 MJ/m³ (80 K, ordered).", "Measured on Fe3Al (Fe3Al-type ordered, Fm-3m): magnetic anisotropy constant -0.019 MJ/m³ (80 K, K1, annealed, ordered).", "Measured on Fe3Al (Fm-3m): saturation magnetisation 1.1 T (293 K).", "Measured on Fe3Al (Fm-3m): saturation magnetisation 1.4 T."], "structure": {"cell": {"a": 5.172, "c": 4.23}, "sites": [["Fe", "6h", 0.841, 0.682, 0.25], ["Al", "2c", "1/3", "2/3", 0.25]], "relaxed_in": "r²SCAN", "starting_structure": "a calculated one from the Open Quantum Materials Database"}, "ground_state": {"method": "r²SCAN", "program": "dft", "energy_above_hull_meV_per_atom": 50, "magnetic_order": "ferromagnetic"}, "notes_on_the_results": {"notes": ["Spin–orbit coupling is added to the collinear state by second variation. In r²SCAN the spin moments within atomic spheres are Fe 2.62, Al −0.16 μB.", "The spins lie in the plane at right angles to c. Along c they cost 0.080 meV per magnetic atom more, so K = −0.79 MJ/m³, to within about 0.07 from the k-points and how they are summed.", "In meV per magnetic atom, the energy along a less that along c is made of −0.071 from spin–orbit coupling in second variation with smearing, −0.015 from removing the smearing and +0.006 from the dipolar fields between the atoms (without a sample's shape). Half the change in each element's spin–orbit energy is Fe −0.073, Al −0.001. That splits what two elements cause together equally between them, and would add up to the first part if second order were exact.", "Orbital moments are means over a site's atoms, projected on orthogonalised (Löwdin) atomic orbitals, in second variation, and positive where parallel to the atom's spin.", "As a magnet it has no easy axis, and so no magnetic hardness.", "The dipolar part is summed over the spin density of the run without spin–orbit coupling. It leaves out each atom's field on itself, taking an atom to be all the points that lie nearest to it.", "In its projected form, r²SCAN sees the spin density only along the direction that is being tested, so a tilt of the spins away from that direction has no exchange field. Symmetry lets the spins cant when they lie along some of these directions. The projected form leaves out the energy of that canting, which can exceed the whole anisotropy, and reverse its sign.", "The finest k-mesh has 11,907 points. The directions' energies are summed on it by tetrahedra, which have no smearing but converge more slowly with the k-mesh. The density, the spin and orbital moments and the elements' shares have a Gaussian smearing of 0.1 eV. The PAW data and the cutoff, of 561 eV, are the defaults of the DFT code.", "The remaining notes are on the crystal's structure and ground state.", "The crystal lies 50 meV per atom above another structure of this formula, one from our own calculations in space group R-3m."]}, "run_times": {"this_property": ["r²SCAN single point (8 atoms, 441 k-points, spin-polarised): 13 s on 4 vCPUs (Intel Xeon).", "NumPy and SciPy, dipolar sum over the spin density: 5 s on 4 vCPUs (Intel Xeon).", "r²SCAN single point with force-theorem magnetic anisotropy, continued from the converged state, 2 runs (8 atoms, 441 k-points, spin-polarised): 1.9 min (3,528-point k-mesh for the non-self-consistent bands) and 3.7 min (11,907-point k-mesh for the non-self-consistent bands) on 4 vCPUs (Intel Xeon).", "Together these used 23 vCPU-minutes."]}}